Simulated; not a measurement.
{"formula": "Cs3Au2F", "space_group": "Cmcm", "property": "spin–orbit splittings at the band edges", "method": {"name": "r²SCAN with spin–orbit coupling", "program": "dft", "known_error": "In our tests on 11 semiconductors with no atom heavier than tellurium, r²SCAN's split-off energies were typically 5% under the measured ones (in Carrier and Wei, arXiv:cond-mat/0403409), while its gaps are usually too narrow, and its spin splittings have had only one test against measurement (Sakano et al., arXiv:1205.3005)."}, "notes": ["The bands, and so the gap, were made self-consistent with spin–orbit coupling, with no atom moved.", "The crystal has an inversion, which with time reversal keeps every level twofold, so no band's spins are split.", "Coordinates of k are in the reciprocal axes of the conventional cell.", "The remaining notes are on the crystal's structure and ground state.", "In an intermetallic compound, boride, carbide or silicide of a transition metal, the gap in r²SCAN can be too wide as well as too narrow."], "structure": {"cell": {"a": 4.61, "b": 25.215, "c": 8.223}, "sites": [["Cs", "4c", 0, 0.2189, 0.25], ["Cs", "8f", 0, 0.4169, 0.0056], ["Au", "4c", 0, 0.0023, 0.25], ["Au", "4c", 0, 0.8336, 0.25], ["F", "4c", 0, 0.6561, 0.25]], "relaxed_in": "r²SCAN", "starting_structure": "a calculated one from the Alexandria database"}, "values": {"r²SCAN_gap_without_the_coupling_eV": 2.51, "r²SCAN_gap_with_the_coupling_eV": 2.45, "valence_top_at": "near k = (0.49, 0.05, 0)", "conduction_bottom_at": "near k = (0.49, 0.05, 0)", "valence_spin_splitting_meV": 0, "valence_spin_splitting_coefficient_α_eV_Å": 0, "conduction_spin_splitting_meV": 0, "conduction_spin_splitting_coefficient_α_eV_Å": 0}, "ground_state": {"method": "r²SCAN", "program": "dft", "energy_above_hull_meV_per_atom": 50, "magnetic_order": "none"}, "notes_on_the_results": {"notes": ["Without the coupling, neither edge is a threefold level that lies clear of the other bands, so no split-off energy is given."]}, "run_times": {"this_property": ["r²SCAN+SOC single point with band energies (12 atoms, 20 k-points, with a search for the band edges over many further k-points): 59 s on 16 vCPUs (Intel Xeon)."]}}